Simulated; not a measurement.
{"formula": "Mg2ZnRuO6", "space_group": "R3", "property": "band gap", "method": {"name": "HSE06, without phonons or spin–orbit coupling", "program": "dft", "known_error": "In our one test on a magnet of a 4d or 5d metal HSE06's gap was about 2 eV wider than the measured one, and in 44 magnetic insulators of 3d metals it missed by 0.7 eV on average."}, "notes": ["The least direct gap is taken within one spin.", "HSE06's band edges were sought on its k-mesh, at points where the ground state's bands lie at or near their edges, and where its own levels pointed to a narrower gap. So a place that symmetry doesn't fix is usually taken from those bands, and is only rough.", "Coordinates of k are in the reciprocal axes of the conventional cell.", "The remaining notes are on the crystal's structure and ground state.", "Without a U, r²SCAN can turn an insulating oxide or halide with moments into a metal.", "r²SCAN can give a metal moments that are too large, or that the real one lacks, and can choose the wrong order."], "caution": "Some of these results are doubtful; see the notes after them.", "structure": {"cell": {"a": 5.114, "c": 13.729}, "sites": [["Mg", "3a", 0, 0, 0], ["Mg", "3a", 0, 0, 0.4965], ["Zn", "3a", 0, 0, 0.2171], ["Ru", "3a", 0, 0, 0.6994], ["O", "9b", 0.0004, 0.3633, 0.4333], ["O", "9b", -0.002, 0.7052, 0.6058]], "relaxed_in": "r²SCAN", "starting_structure": "a calculated one from the Alexandria database"}, "values": {"band_gap_eV": 0.65, "gap_type": "indirect", "valence_top_at": "zone-boundary point k = (0.5, 0, 0.5)", "conduction_bottom_at": "zone-boundary point k = (0, 0, 1.5)", "least_direct_gap_eV": 0.75, "least_direct_gap_at": "near k = (0, 0, 0.75)"}, "ground_state": {"method": "r²SCAN", "program": "dft", "energy_above_hull_meV_per_atom": 55, "band_gap_eV": 0.0, "magnetic_order": "ferromagnetic"}, "notes_on_the_results": {"notes": ["Both edges belong to the majority spin.", "HSE06 can hold up moments and open a false gap in a compound of a 4d or 5d metal that is really a metal, as many ruthenates and molybdates are.", "The structure was relaxed as a metal's, since r²SCAN leaves it no gap.", "The remaining notes are on the crystal's structure and ground state.", "The Ru ions lie on a symmetry axis and, by a rough count from the net moment, may have their d level partly filled. Uniform strains that split it led to no clearly lower state, but no run started from a Jahn–Teller distortion that alternates from ion to ion. So r²SCAN could have missed a gap that needs such a distortion, or an order of the orbitals or charges.", "The ground state leaves out spin–orbit coupling, which is strong on Ru, and can change or remove the moments, and with them the order and any gap."]}, "run_times": {"this_property": ["HSE06 single point with band energies, 3 runs (10 atoms, 196 k-points, spin-polarised): from 74 s (bands at 7 k-points) to 94 s (bands at 6 k-points) on 16 vCPUs (AMD EPYC), summing to 4.2 min.", "PBEsol+U single point, 6 runs (10 atoms, 3×3×3 k-mesh, spin-polarised): 6 to 10 s each on 4 vCPUs (AMD EPYC), summing to 49 s.", "PBEsol+U search for the lowest filling of the orbitals (10 atoms, 3×3×3 k-mesh, spin-polarised, light settings): 36 s on 4 vCPUs (AMD EPYC).", "Together these used 74 vCPU-minutes."]}}